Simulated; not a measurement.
{"formula": "TlCr5Se8", "space_group": "Cm", "property": "relaxed structure and ground state", "method": {"name": "vdW-DF-cx", "program": "VASP 6.6.1", "in_general": "The crystal is relaxed with density functional theory in VASP, a plane-wave PAW code, using vdW-DF-cx, a nonlocal van der Waals functional, with spin. DFT starts from a learned potential's guess (PET-MAD or PET-OMat) where that lies near the starting structure, and from the starting structure too where the guess goes far. A few collinear magnetic orders are tried wherever a moment survives, and the relaxation keeps the starting symmetry unless such an order lowers it. All this is at 0 K, for perfectly ordered crystals, without zero-point energy, spin–orbit coupling or a Hubbard U. VASP gives the energies, forces and stresses, and our own optimiser moves the atoms and the cell, with the stress corrected for the finite cutoff.", "caveats": ["Spin–orbit coupling, which is left out, may narrow or close this gap. In our tests on 202 insulators with thallium, pooled over methods from PBE and r²SCAN to hybrids and G₀W₀, it took 0.15 eV off the gap in the median, and up to 1.0.", "This functional's exchange is a GGA's, which makes a magnetic insulator's gap far too narrow, or closes it. In our test rev-vdW-DF2 gave NiCl₂ 1.0 eV, where HSE06 gave 4.2."]}, "notes": ["This functional's exchange is a GGA's, which makes a magnetic insulator's gap far too narrow, or closes it. In our test rev-vdW-DF2 gave NiCl₂ 1.0 eV, where HSE06 gave 4.2."], "structure": {"cell": {"a": 18.426, "b": 3.607, "c": 8.687, "beta": 104.68}, "sites": [["Tl", "2a", 0, 0, 0], ["Cr", "2a", 0.1527, 0, 0.4874], ["Cr", "2a", 0.1989, 0, 0.831], ["Cr", "2a", 0.4856, 0, 0.4956], ["Cr", "2a", 0.7856, 0, 0.1563], ["Cr", "2a", 0.8402, 0, 0.5069], ["Se", "2a", 0.0634, 0, 0.6582], ["Se", "2a", 0.2542, 0, 0.3371], ["Se", "2a", 0.3273, 0, 0.0022], ["Se", "2a", 0.4056, 0, 0.6825], ["Se", "2a", 0.5793, 0, 0.3258], ["Se", "2a", 0.6566, 0, 0.9857], ["Se", "2a", 0.7367, 0, 0.6574], ["Se", "2a", 0.9213, 0, 0.3177]], "relaxed_in": "vdW-DF-cx", "starting_structure": "a measured one from the Crystallography Open Database", "before_relaxation": {"space_group": "C2/m", "cell": {"a": 18.699, "b": 3.594, "c": 8.942, "beta": 104.7}, "sites": [["Tl", "2a", 0, 0, 0], ["Cr", "2d", 0, 0.5, 0.5], ["Cr", "4i", 0.1571, 0, 0.4819], ["Cr", "4i", 0.2046, 0, 0.8336], ["Se", "4i", 0.0738, 0, 0.6613], ["Se", "4i", 0.2604, 0, 0.3425], ["Se", "4i", 0.3319, 0, 0.007], ["Se", "4i", 0.415, 0, 0.6789]]}}, "values": {"volume_Å3_per_atom": 19.95, "density_g_per_cm3": 6.52, "formation_energy_eV_per_atom": -0.515, "band_gap_eV": 0.28, "least_direct_gap_eV": 0.46, "magnetic_order": "ferrimagnetic", "net_spin_moment_μB_per_formula_unit": 3.0, "largest_atomic_spin_moment_μB": 2.66}, "measured": ["Measured at an unlisted temperature, in space group C2/m: a = 18.699 Å, b = 3.594 Å, c = 8.942 Å and β = 104.70° (Klepp and Boller, Journal of Solid State Chemistry 48, 388, 1983; COD 1536714). The relaxed volume is 3.9% smaller. The relaxed crystal is less symmetric than the measured one: its cell's shape differs by strains of up to 1.7%, and its atoms are displaced by up to 0.16 Å."], "notes_on_the_results": {"notes": ["Relaxed TlCr₅Se₈: space group Cm, 14 atoms in the primitive cell, 19.95 Å³ per atom, 6.52 g/cm³", "The crystal began in space group C2/m with 14 atoms in the primitive cell, and lost some of that symmetry.", "Neighbours: Tl has 10 Se at 3.36 to 3.66 Å and 2 Tl at 3.61 Å. Cr1, Cr2, Cr4 and Cr5 have 6 Se at 2.45 to 2.60 Å and 1 Cr at 2.89 to 2.96 Å [CrSe₆ octahedron, angles 82 to 97°]. Cr3 has 6 Se at 2.45 to 2.54 Å [CrSe₆ octahedron, angles 86 to 98°]. Se1 and Se8 have 4 Cr at 2.47 to 2.57 Å and 1 Tl at 3.43 to 3.45 Å. Se2 and Se7 have 5 Cr at 2.54 to 2.60 Å. Se3, Se4 and Se6 have 3 Cr at 2.45 to 2.49 Å and 2 Tl at 3.38 to 3.66 Å. Se5 has 3 Cr (2 at 2.47 and 1 at 2.54 Å) and 2 Tl at 3.36 Å.", "Formation energy: −0.515 eV per atom, from hcp Tl (space group P6_3/mmc), antiferromagnetic bcc Cr (space group Im-3m) and trigonal Se (space group P3_121).", "Magnetism: undecided, since the lowest states are too close to rank with confidence. One has a net moment of 9.0 μB per formula unit, and the results here are for another, which is ferrimagnetic, with a net moment of 3.00 μB per formula unit (μ₀M = 0.125 T). Spins are opposed in all of the Cr1–Cr2 pairs at 2.89 Å and in all of the Cr4–Cr5 pairs at 2.96 Å. The moments within atomic spheres, whose radii are about 0.4 of each atom's shortest bond and so grow with it, are Cr3 2.56, Cr1 2.66, Cr5 −2.51, Cr2 −2.52, Cr4 2.56, Se1 −0.06, Se3 −0.04, Se6 0.03, Se4 0.03, Se5 −0.09 μB.", "This is the lowest state found from 33 collinear starts. On the structure relaxed from parallel spins, rougher runs with fewer k-points give the states these energies in meV per Cr, by the share of Cr–Cr pairs that are opposed: all at 3.09 Å, 2/3 at 3.50 Å, all at 3.83 Å, none at 4.58 Å, none at 4.60 Å and all at 4.76 Å, −5.9; none at 3.09 Å, 2/3 at 3.50 Å, none at 3.83 Å, all at 4.58 Å, none at 4.60 Å and none at 4.76 Å, −5.4; this order (all at 3.09 Å, 2/3 at 3.50 Å, all at 3.83 Å, half at 4.58 Å, none at 4.60 Å and all at 4.76 Å), −3.7; half at 3.09 Å, 1/3 at 3.50 Å, all at 3.83 Å, none at 4.58 Å, half at 4.60 Å and half at 4.76 Å, −1.7; parallel, 0. With each relaxed and with the full k-points, this state lies 39 meV per Cr below parallel spins. The order that is lowest in the list ends 1.3 meV per Cr above this one. The list leaves out further states, from −1.2 up.", "This order ends lower than in the list, after a relaxation that strains the crystal by up to 2.2% and shifts atoms by up to 0.17 Å.", "Band gap (vdW-DF-cx): 0.28 eV, indirect, from a point near k = (0.87, 0.07, −0.44) to the zone-boundary point k = (0.5, 0.5, −0.5). Both edges belong to the minority spin. The least direct gap within one spin is 0.46 eV, at a point near k = (0.33, 0, −0.21). Spin–orbit coupling, which is left out, may narrow or close this gap. In our tests on 202 insulators with thallium, pooled over methods from PBE and r²SCAN to hybrids and G₀W₀, it took 0.15 eV off the gap in the median, and up to 1.0. Here k is in the reciprocal axes of the conventional cell."]}, "run_times": {"this_calculation": ["VASP, vdW-DF-cx single point, 19 runs (14 atoms, light settings): from 81 s (25 k-points, spin-polarised) to 5.6 min (96 k-points, spin-polarised) on 16 vCPUs, summing to 67 min.", "VASP, vdW-DF-cx single point, 22 runs (spin-polarised, light settings): from 3.0 min (28 atoms, 54 k-points) to 83 min (56 atoms, 48 k-points) on 32 vCPUs, summing to 3.9 h.", "The learned potential PET-OMat, finite-difference Hessian to precondition DFT's relaxation, 20 runs: from 8 s (14 atoms) to 14 s (28 atoms) on 4 vCPUs (AMD EPYC), summing to 4.0 min.", "VASP, vdW-DF-cx relaxation, 8 runs (14 atoms, spin-polarised): from 12 min (96 k-points, 3 steps) to 34 min (192 k-points, 3 steps) on 16 vCPUs, summing to 2.5 h.", "VASP, vdW-DF-cx relaxation, 12 runs (28 atoms, spin-polarised): from 24 min (54 k-points, 3 steps) to 59 min (40 k-points, 6 steps) on 32 vCPUs, summing to 7.7 h.", "VASP, vdW-DF-cx single point with band energies (14 atoms, 192 k-points, bands at 205 k-points, spin-polarised): 31 min on 16 vCPUs (AMD EPYC).", "Together these used 440 vCPU-hours."]}}